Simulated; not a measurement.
{"formula": "InGaAs2", "space_group": "I-42d", "property": "lattice thermal conductivity", "of": {"temperature_K": 300}, "method": {"name": "the phonons' Boltzmann equation with three-phonon, four-phonon and isotope scattering, and wave-like tunnelling between branches, on forces from r²SCAN+rVV10", "program": "The DFT code, phono3py 4.13 and FourPhonon 1.3, with our own scripts for the force constants", "known_error": "In our test of r²SCAN near 300 K on 44 crystals that are bonded in three dimensions, it lay typically 13% above single crystals' measured values and 50% above polycrystals', and one in ten was off by a factor of 2."}, "notes": ["In and Ga are ordered here on sites with like surroundings, over which a real sample may mix them at random. The conductivity is the ordered model's. Scattering by disorder is left out, so the disordered alloy's may be several times lower, above all where it mixes unlike masses.", "The conductivity is a mean over directions, for the perfect lattice as it is at 0 K, whether or not that survives to this temperature.", "The force constants were fitted to the forces in 140 randomly displaced supercells, with Born charges found by perturbation theory with r²SCAN.", "The strongest bonds set the cubic forces' share, which says little of a loosely held atom.", "The carriers' medians are weighted by the heat that each mode carries, and that of the free path needn't be the product of the other two. These medians follow whichever modes still carry the heat, so more scattering can raise them.", "Branches are counted from the lowest at each wavevector.", "The phonons' mesh has 1,210 wavevectors, and a listed mode's share of the heat is that of all its equivalent wavevectors together. The modes nearest Γ also stand for the longer waves that the mesh misses, so their shares, and those of the lowest frequencies, depend on the mesh.", "Tunnelling between branches is in the conductivity, and is left out of the shares of the heat and of the medians. Tunnelling isn't calculated again for any figure in grains, with one isotope or without four-phonon scattering.", "The grains' walls are taken to scatter every phonon.", "Wavevectors q are in the reciprocal axes of the conventional cell."], "caution": "The crystal's structure or ground state is in some doubt; see the notes after the results.", "values": {"conductivity_W_per_m_K": 17, "conductivity_by_axis_W_per_m_K": {"a": 17, "b": 17, "c": 15}, "isotopically_pure_conductivity_W_per_m_K": 17, "conductivity_in_100_nm_grains_W_per_m_K": 6.1, "lattice_thermal_diffusivity_mm2_per_s": 11, "isochoric_heat_capacity_MJ_per_m3_K": 1.55, "heat_carriers": {"median_free_path_nm": 270, "median_speed_km_per_s": 2.4, "median_lifetime_ps": 100, "percent_of_heat_capacity_that_carries_half_the_heat": 0.75}, "frequency_below_which_heat_is_carried_cm-1": {"50%": 39, "90%": 102}, "percent_of_heat_by_frequency_cm-1": {"0 to 20": 11, "20 to 40": 40, "40 to 60": 25, "60 to 80": 8, "80 to 100": 5, "100 to 120": 5, "120 to 140": 2, "over 140": 4}, "percent_of_heat_by_branch": {"1": 29, "2": 24, "3": 24, "4": 2, "5": 3, "6": 3, "7 to 24": 16}, "modes_that_carry_the_most_heat": [{"branch": 3, "at": "q = (1/11, 0, 0)", "equivalent_wavevectors": 4, "frequency_cm-1": 22, "speed_km_per_s": 4.3, "lifetime_ps": 420, "percent_of_heat": 5.4}, {"branch": 3, "at": "q = (1/11, 0, 1/5)", "equivalent_wavevectors": 8, "frequency_cm-1": 35, "speed_km_per_s": 4.4, "lifetime_ps": 160, "percent_of_heat": 4.2}, {"branch": 1, "at": "q = (1/11, 0, 0)", "equivalent_wavevectors": 4, "frequency_cm-1": 14, "speed_km_per_s": 2.7, "lifetime_ps": 560, "percent_of_heat": 3.1}, {"branch": 3, "at": "q = (1/11, 1/11, 0)", "equivalent_wavevectors": 4, "frequency_cm-1": 34, "speed_km_per_s": 4.5, "lifetime_ps": 190, "percent_of_heat": 2.5}, {"branch": 1, "at": "q = (1/11, 0, 1/5)", "equivalent_wavevectors": 8, "frequency_cm-1": 16, "speed_km_per_s": 2.0, "lifetime_ps": 430, "percent_of_heat": 2.3}, {"branch": 2, "at": "q = (1/11, 0, 1/5)", "equivalent_wavevectors": 8, "frequency_cm-1": 22, "speed_km_per_s": 2.8, "lifetime_ps": 210, "percent_of_heat": 2.2}, {"branch": 3, "at": "q = (0, 0, 1/5)", "equivalent_wavevectors": 2, "frequency_cm-1": 24, "speed_km_per_s": 4.2, "lifetime_ps": 290, "percent_of_heat": 2.1}, {"branch": 2, "at": "q = (1/11, 0, 0)", "equivalent_wavevectors": 4, "frequency_cm-1": 15, "speed_km_per_s": 2.7, "lifetime_ps": 400, "percent_of_heat": 2.1}], "heat_capacity_weighted_anharmonic_linewidth_percent_of_frequency": 0.79, "cubic_forces_at_classical_thermal_displacements_percent_of_harmonic": 17, "four_phonon_percent_of_heat_carrying_phonons_scattering": 10, "tunnelling_percent_of_conductivity": 1}, "measured": ["Measured on In0.5Ga0.5As (alloy, F-43m): thermal conductivity 0.05 W/(cm K), or 5 W/(m K) (polycrystal, lattice part, minimum of the alloy series).", "Measured on In0.5Ga0.5As (alloy, F-43m): thermal conductivity 5 W/(m K) (polycrystal, lattice part, minimum of the alloy series).", "Measured on In0.5Ga0.5As (alloy, F-43m): thermal conductivity 0.05 W/(cm K) (polycrystal, lattice part, minimum of the alloy series)."], "structure": {"cell": {"a": 5.875, "c": 11.654}, "sites": [["In", "4a", 0, 0, 0], ["Ga", "4b", 0, 0, 0.5], ["As", "8d", 0.2757, 0.25, 0.125]], "relaxed_in": "r²SCAN+rVV10", "starting_structure": "a calculated one from the Alexandria database"}, "ground_state": {"method": "r²SCAN+rVV10", "program": "dft", "energy_above_hull_meV_per_atom": 8, "magnetic_order": "none"}, "notes_on_the_results": {"notes": ["The conductivity would be 12% higher without four-phonon scattering, and unchanged in the relaxation-time approximation.", "Our own correction for the longest sound waves, which phono3py's mesh samples poorly, gives 13% of the conductivity.", "A separate calculation of its harmonic spectrum, by frozen waves, found no imaginary mode at its own wavevectors.", "The remaining notes are on the crystal's structure and ground state.", "Only estimates put some other structures of this formula higher, so one may still be lower. They rest partly on a stored DFT result in the DFT code's r²SCAN, shifted by a fit to the scale of the DFT code's r²SCAN+rVV10, and partly on a structure that a learned potential relaxed, and DFT didn't.", "At its size, the gap in r²SCAN+rVV10 is typically 20 to 40% too narrow, by our tests, and can be under half the real one."]}, "run_times": {"this_property": ["Drawing of randomly displaced supercells: 1 s on 4 vCPUs (Intel Xeon).", "r²SCAN+rVV10 single point, 116 runs: from 9 s (32 atoms, 9 k-points) to 62 s (32 atoms, 12 k-points) on 16 vCPUs, summing to 29 min.", "r²SCAN+rVV10 single point, 28 runs (24 atoms): from 16 s (9 k-points) to 31 s (12 k-points) on 4 vCPUs (AMD EPYC), summing to 11 min.", "r²SCAN DFPT permittivity and Born charges with their ground state (8 atoms, 200 k-points, further k-points of its own for the field's response): 64 s on 16 vCPUs (AMD EPYC).", "phono3py and FourPhonon, phonon Boltzmann transport with three-phonon scattering and randomly sampled four-phonon processes, after a fit of force constants to given forces (8 atoms, 1,210 three-phonon q-points): 3.9 min on 16 vCPUs (Intel Xeon).", "Together these used 9.9 vCPU-hours."]}}